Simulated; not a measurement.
{"formula": "K2H7P3O9", "space_group": "P-1", "property": "effective masses", "method": {"name": "r²SCAN without spin–orbit coupling or phonons, as the bare bands' conductivity masses, averaged over each edge's carriers at 300 K", "program": "The DFT code and BoltzTraP2 26.3.1"}, "notes": ["A carrier's mass is the harmonic mean over directions.", "The distance to the next band is the least at one k-point, among the states within 0.1 eV of the edge.", "Values are capped at 50 mₑ. A heavier mass is only rough, and the interpolation's noise can make it far too light.", "Coordinates of k are in the reciprocal axes of the conventional cell.", "The remaining notes are on the crystal's structure and ground state.", "The gap in r²SCAN is typically 20 to 30% too narrow, by our tests."], "caution": "Some of these results are doubtful; see the notes after them.", "structure": {"cell": {"a": 7.601, "b": 8.504, "c": 8.984, "alpha": 78.63, "beta": 67.39, "gamma": 87.57}, "sites": [["K", "2i", 0.0871, 0.0784, 0.152], ["K", "2i", 0.1842, 0.5972, 0.0971], ["H", "2i", 0.1549, 0.5885, 0.5035], ["H", "2i", 0.202, 0.2554, 0.6355], ["H", "2i", 0.2497, 0.9146, 0.4222], ["H", "2i", 0.3531, 0.2949, 0.2503], ["H", "2i", 0.4243, 0.5186, 0.6628], ["H", "2i", 0.4293, 0.9147, 0.6239], ["H", "2i", 0.4485, 0.8228, 0.2101], ["P", "2i", 0.0337, 0.7189, 0.5158], ["P", "2i", 0.3558, 0.3658, 0.7555], ["P", "2i", 0.4398, 0.8955, 0.7785], ["O", "2i", 0.0035, 0.2406, 0.6408], ["O", "2i", 0.1338, 0.3213, 0.3228], ["O", "2i", 0.1521, 0.8601, 0.5299], ["O", "2i", 0.178, 0.3747, 0.9013], ["O", "2i", 0.2465, 0.9078, 0.9072], ["O", "2i", 0.3362, 0.264, 0.6354], ["O", "2i", 0.401, 0.9895, 0.2388], ["O", "2i", 0.4711, 0.7038, 0.2026], ["O", "2i", 0.4933, 0.2825, 0.1878]], "relaxed_in": "r²SCAN", "starting_structure": "a measured one from the Crystallography Open Database"}, "values": {"electron_mass_mₑ": 3.7, "electron_masses_by_direction_mₑ": {"at 16° from c": 2.2, "at 18° from the normal to the ac plane": 4.2, "at 12° from the normal to the bc plane": 7.5}, "electron_density_of_states_mass_mₑ": 5.6, "effective_density_of_conduction_states_at_300_K_per_cm3": 3.3e+20, "conduction_bottom_at": "near k = (0.17, 0.15, −0.03)", "distance_to_the_next_conduction_band_eV": 0.09, "hole_mass_mₑ": 14, "hole_masses_by_direction_mₑ": {"at 15° from c": 6.8, "at 15° from the normal to the bc plane": 20, "at 5° from the normal to the ac plane": "over 50"}, "hole_density_of_states_mass_mₑ": 16, "effective_density_of_valence_states_at_300_K_per_cm3": 1.7e+21, "valence_top_at": "near k = (0.09, −0.3, 0.03)", "distance_to_the_next_valence_band_eV": 0.0}, "ground_state": {"method": "r²SCAN", "program": "dft", "energy_above_hull_meV_per_atom": 18, "magnetic_order": "none"}, "notes_on_the_results": {"notes": ["Holes, whose edge lies at a point near k = (0.09, −0.3, 0.03): 6.81 mₑ at 15° from c, 19.8 at 15° from the normal to the bc plane and 100 at 5° from the normal to the ac plane, with a harmonic mean of 14.5. Their density-of-states mass, with all bands and valleys, is 16.3 mₑ. At the edge's own wavevector, the next band lies 0.03 eV lower. Among the states within 0.1 eV of the edge, that vertical distance falls to zero.", "HSE06 puts the conduction bottom at Γ, so the electrons' masses may differ from these.", "HSE06 puts the valence top at Γ, so the holes' masses may differ from these."], "on_the_method": {"known_error": "We have no test on bands as narrow as its electrons' and holes', whose masses depend strongly on the functional, and whose real carriers often hop as small polarons."}}, "run_times": {"this_property": ["r²SCAN single point with band energies, 6 runs (42 atoms, 3×3×3 k-mesh): from 9 s (bands at 2 k-points) to 46 s (bands at 320 k-points) on 16 vCPUs (AMD EPYC), summing to 3.1 min.", "BoltzTraP2, band interpolation and Boltzmann transport (42 atoms, 14 bands, 422 irreducible k-points): 11 s on 4 vCPUs (AMD EPYC).", "Together these used 51 vCPU-minutes."]}}